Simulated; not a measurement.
{"formula": "CsRa2Co2F9", "space_group": "R3m", "property": "magnetic ground state among collinear orders", "method": {"name": "r²SCAN+U (U = 2.3 eV on Co)", "program": "dft", "known_error": "On oxides and halides with a U in our tests, it told rightly whether a magnet has a net moment or is an antiferromagnet in 158 of 184, missed measured ordered moments by 0.3 μB on average, and gave an order to 10 of 11 that really have none."}, "notes": ["The moments are spins alone, and a site's is that within a sphere whose radius is about 0.4 of its atom's shortest bond.", "A label such as Co1 counts that element's sites, in the structure's order.", "The values with spin–orbit coupling rest on a further run, with no atom moved and the spins started along c. All the others leave it out.", "Nearly all the compounds of Ra from which the hull is built are copies of like elements' compounds, so a missing competing phase is likelier than usual.", "In our tests on five chlorides and bromides, the gap in r²SCAN with a U was up to 1.5 eV too narrow. We have tested no fluoride, whose gap may be several eV too narrow."], "caution": "Some of these results are doubtful; see the notes after them.", "structure": {"cell": {"a": 5.977, "c": 21.562}, "sites": [["Cs", "3a", 0, 0, 0], ["Ra", "3a", 0, 0, 0.2154], ["Ra", "3a", 0, 0, 0.4228], ["Co", "3a", 0, 0, 0.6085], ["Co", "3a", 0, 0, 0.8249], ["F", "9b", 0.1604, 0.8396, 0.545], ["F", "9b", 0.1638, 0.8362, 0.3185], ["F", "9b", 0.1667, 0.8333, 0.7795]], "relaxed_in": "r²SCAN+U (U = 2.3 eV on Co)", "starting_structure": "a guess, made by putting other elements into another crystal's structure, with its cell estimated from like compounds, by learned potentials and a fit to DFT's volumes"}, "values": {"magnetic_order": "ferrimagnetic", "kind_of_order_is_decided_in_this_method": true, "net_moment_μB_per_formula_unit": 0.0, "site_moments_μB": {"Co1": 2.61, "Co2": -2.6, "F2": 0.04, "F3": -0.04}, "with_spin_orbit": {"sizes_of_spin_moments_μB": {"Co": 2.6}}, "without_it_on_the_same_k_points": {"sizes_of_spin_moments_μB": {"Co": 2.61}}, "list_of_orders": [{"order": "the ground state's order (spins opposed in all of the Co1–Co2 pairs at 4.27 Å and all at 4.67 Å)", "energy_meV_per_magnetic_atom": -15.0}, {"order": "spins opposed in all of the Co1–Co2 pairs at 4.27 Å and none at 4.67 Å", "energy_meV_per_magnetic_atom": -15.0}, {"order": "spins opposed in 2/3 of the Co1–Co2 pairs at 4.27 Å and none at 4.67 Å", "energy_meV_per_magnetic_atom": -10.4}, {"order": "spins opposed in 2/3 of the Co1–Co2 pairs at 4.27 Å and all at 4.67 Å", "energy_meV_per_magnetic_atom": -10.3}, {"order": "parallel spins", "energy_meV_per_magnetic_atom": 0}]}, "ground_state": {"method": "r²SCAN+U", "program": "dft", "energy_above_hull_meV_per_atom": 0}, "notes_on_the_results": {"notes": ["By their coarse meshes of k-points, the list's energies can be several meV off.", "Its opposed Co moments are equal, as in an antiferromagnet, and it counts as ferrimagnetic only because no symmetry relates their sites. Spins are opposed in all of the Co1–Co2 pairs at 4.27 Å and in all at 4.67 Å. The pairs that F bridges at over 140° are Co–F–Co at 4.27 Å (173°), all opposed.", "This is the lowest state found from nine collinear starts. The list's distances and energies, per Co, are from rougher runs with fewer k-points, on the structure relaxed from parallel spins. With the full k-points, and relaxed only where that promised a gain, this state lies 15.0 meV per Co below parallel spins. Relaxing this order promised next to no gain, so its structure is the one to which the parallel start relaxed. The list leaves out further states, from −5.4 up.", "The electrons with a U may settle in several states, and this is the lowest that a search found in this cell."]}}